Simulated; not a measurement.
{"fragment": "CH3NCH", "formula": "C2H4N", "face": "Al₃Ti(110)", "about": "Part of a network of reactions for the thermal atomic layer deposition of Al3Ti on itself. The slab was cut from the crystal at rev-vdW-DF2's lattice (a = 3.833, c = 8.610 Å), and is 8.1 Å thick, with its lowest 57% of atoms held and Al outermost. In rev-vdW-DF2 it had the lowest surface energy of 23 endings of 9 low-index faces that aren't polar, each in its smallest cell, at chemical potentials midway between those of the film's equilibria with its two neighbouring solids. In rev-vdW-DF2's tests of this slab with Cl, CO and an adatom, a finer k-mesh than the energies' moved an energy of adsorption by up to 0.03 eV (1.9%), a wider cell (where the site was the same) by 0.007 eV (0.5%), and more held layers by 0.07 eV (4.5%), where the percentages are of those energies' mean size.", "method": "Plane-wave PAW DFT. rev-vdW-DF2 made the structures and vibrations, from starts that learned potentials proposed, and r²SCAN+rVV10, optB88-vdW and RPBE are single points on those structures. optB88-vdW is close kin to rev-vdW-DF2, so their agreement shows little, and RPBE has no dispersion, so it binds large fragments too weakly. A star marks what is adsorbed. Each fragment is alone in its cell on a clean face, where a film that grows is crowded and rough. Energies are electronic, with no zero-point energy unless they say so. The slab is Al66Ti18, with its lowest 48 atoms held, in a cell of 1.40 nm² by 25 Å, with a dipole correction. Its k-mesh is 2×2 shifted for structures and 3×3 shifted for energies, which are extrapolated from a Gaussian smearing of 0.2 eV. Each energy had a search for lower electronic states. rev-vdW-DF2's also tested for a magnet, and the other methods have spin only where it found one. Free molecules and solids were relaxed in rev-vdW-DF2 too, in cells and meshes of their own, and each method has one cutoff for them and the slab. Atoms count as bonded within 1.22 times the sum of their covalent radii plus 0.1 Å, and hollows of different stacking aren't told apart. Wavenumbers are with the slab held still, so by the reduced mass the stretch of a bond to one of its atoms is too low, by up to about half where that atom is much the lighter.", "search": "The learned potential PET-MAD relaxed 112 starts, which were made by docking it at random sites. It then tried 64 changes to the lowest. Another learned potential relaxed 144 more starts. DFT relaxed 4 of the proposed structures.", "known_errors": ["Against 9 binding energies of H, O and small molecules on Ru, Rh and Ir, derived from measurements, the mean absolute error was 0.33 eV (29% of the mean size) in rev-vdW-DF2, 0.49 (43%) in r²SCAN+rVV10, 0.33 (29%) in optB88-vdW and 0.29 (25%) in RPBE. In rev-vdW-DF2, all of them were too strong. RPBE's error is mostly that of NH₃ and two alkanes, which it binds too weakly or not at all. In rev-vdW-DF2, 7 differences between them of over 0.2 eV (0.61 on average) were 25% off, and 100% had the right sign. So rev-vdW-DF2 missed our pass mark (0.2 eV and 25%, with differences under 50% off and 85% right in sign). Trends between faces are barely tested. No measured case had a halogen, a precursor or a large ligand, or was on Mo or a compound.", "A random 75 early fragments were searched again, about three times as hard and from another seed. In rev-vdW-DF2 that found a state over 0.1 eV lower (3% of a mean formation energy) in 6 of them, by at most 0.8 eV. The larger ones among them had had about 50 to 65 starts on PET-MAD, where later ones have 112."], "formation_energy_eV": {"reaction": "2 CH4(g) + NH3(g) → CH3NCH* + 3.5 H2(g)", "rev-vdW-DF2": 2.05, "r²SCAN+rVV10": 2.43, "optB88-vdW": 1.95, "RPBE": 3.2, "range": "1.25 eV, 52% of their mean size (0.48 eV without RPBE)", "signs": "agree"}, "in_rev-vdW-DF2": {"bonded": "C to 1 Al and 1 Ti; N to 1 Al and 1 Ti", "bonds_to_the_slab_Å": {"C1–Al(s)": [1.95], "C1–Ti(s)": [2.46], "N3–Al(s)": [1.9], "N3–Ti(s)": [2.49]}, "own_bonds_Å": {"C1–H2": 1.1, "C1–N3": 1.37, "N3–C4": 1.47, "C4–H5": 1.1, "C4–H6": 1.1, "C4–H7": 1.1}, "bader_charge_e": "not given, as its basins were doubtful", "work_function_eV": {"clean": 4.3, "with_it": 3.99}, "d_band_centre_of_the_bonded_atoms_when_clean_eV": 1.23, "largest_move_of_a_slab_atom_Å": 0.31, "wavenumbers_cm-1": "126 176 206 234 275 346 408 638 724 948 1073 1091 1243 1253 1386 1417 1429 2897 2958 2959 2997", "poses_and_their_eV_above_it_on_the_structures_mesh": [["C to 1 Al and 1 Ti; N to 1 Al and 1 Ti", 0.0], ["C to 2 Al and 1 Ti; N to 2 Al", 0.09], ["C to 1 Al; N to 1 Al", 0.16]], "structure_Å": "C1 0.00 0.00 1.10; H2 -0.49 0.67 1.82; N3 1.37 -0.02 1.14; C4 2.04 0.69 2.23; H5 1.54 1.66 2.43; H6 3.09 0.87 1.99; H7 1.97 0.08 3.15; Ti(s) 0.71 0.91 -1.08; Al(s) -0.87 -1.42 0.08; Al(s) 2.20 -1.33 0.04"}, "run_times": ["a search for a fragment's poses with the learned potential PET-MAD (91 atoms): 676 s on 16 vCPUs (Intel Xeon).", "relaxations with a learned potential, and not DFT (91 atoms): 21 s on one shared H100.", "rev-vdW-DF2 relaxation of a slab, 5 runs (84 to 91 atoms): 22 to 225 s each on 16 vCPUs (AMD EPYC, Intel Xeon).", "rev-vdW-DF2 single point on a slab, with a search for lower electronic states, 4 runs (84 to 91 atoms): 16 to 228 s each on 16 vCPUs (AMD EPYC).", "r²SCAN+rVV10 single point on a slab, with a search for lower electronic states, 2 runs (84 to 91 atoms): 87 to 139 s each on 16 vCPUs (AMD EPYC).", "optB88-vdW single point on a slab, with a search for lower electronic states, 2 runs (84 to 91 atoms): 23 to 44 s each on 16 vCPUs (AMD EPYC).", "RPBE single point on a slab, with a search for lower electronic states, 2 runs (84 to 91 atoms): 21 to 38 s each on 16 vCPUs (AMD EPYC).", "rev-vdW-DF2 force constants of an adsorbate by finite differences in the DFT code, 2 runs (91 atoms): 218 to 280 s each on 16 vCPUs (AMD EPYC)."]}